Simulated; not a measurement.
{"material": "amorphous SiO₂/largely crystalline HfO₂ with an oxide layer of 50% Gd and 50% P", "family": "dipole layers between amorphous silica and largely crystalline hafnia", "design": {"dopant": "P", "codopant": "Gd", "share": 50}, "added_cations_1e14_per_cm2": {"Gd": 3.63, "P": 3.63}, "method": "Learned potentials made this structure. NEP89 quenched the two films, and PET-MAD relaxed them, and then, with every mass set to 25 u, melted the middle of the stack at 5000 K, held it at 3200 K for 4.5 ps, cooled it to 1400 K in 9 ps and then to 100 K, and relaxed it. r²SCAN in VASP at 420 eV (PAW, Γ point, dipole correction) then relaxed it for up to 12 steps, towards 0.12 eV/Å. Atoms tagged 0 stayed where the potentials put them, and those tagged 2 moved as one body. A threshold shift is the vacuum step of a blank, which is the same stack with a layer of HfO₂, less this stack's. The learned potential is poor for open 4f shells, so it melted Y in place of Gd, and only the DFT relaxation tells the two apart. There Gd is trivalent, with its 4f electrons held in the core, so their levels are left out of the gap. In trials with P alone, no chain of bonds joined the silica to the hafnia in 3 of 16 cells. The shift of such a cell is that of two separate faces with the oxide between them, and not of a bonded gate stack. Our DFT code has no PAW file of Eu, Gd or Yb with 4f in the core, so VASP calculated these cells. The undoped ones are our DFT code's.", "check_against_measurements": "This method missed its check: for six elements, differences between mean shifts were 0.32 V off, where 0.25 was allowed and predicting no change gives 0.44. That supports a large change's direction, and not its size. The other quantities are unchecked. Measured with Gd alone, in other stacks: about −0.35 V from a cap of unknown dose, though +0.11 V without the gate's silicon overlayer (Caraveo-Frescas et al., Applied Physics Letters, 2012). No measured shift was compared for P.", "limits": "There is no silicon channel, gate metal or fixed charge, and the layer was put at the interface by hand. The potentials have no explicit long-range electrostatics. PET-MAD's energies favour large dipoles more than r²SCAN's do, so it probably exaggerates differences between layers. The slab's free faces can set its gap. The melt's height is fixed by an assumed volume for each oxide, which the added thickness mostly repeats.", "note": "This is one small glass. Its step scatters from glass to glass by 0.6 to 1.2 V, depending on the layer, so only the mean of many is a prediction. A state's shares are of its weight inside VASP's PAW spheres, and another division would give other shares.", "zero_of_the_shifts": "The blank only adds HfO₂ to HfO₂, which should shift nothing, yet its vacuum step lies 0.26 ± 0.05 V from that of the stack with no layer, for an unknown cause. So the zero of these shifts is unsure by about that much, and those from the blank were mostly more negative than the measured ones.", "threshold_shift_of_all_cells_V": {"mean": -0.364, "standard_error": 0.089, "cells": 127, "mean_from_the_stack_with_no_layer": -0.092}, "r2SCAN": {"vacuum_step_hafnia_less_silica_eV": -2.045, "slab_gap_eV": 4.139, "highest_filled_state_shares": {"O": 0.88, "Si": 0.0, "Hf": 0.08, "P": 0.0, "Gd": 0.04}, "lowest_empty_state_shares": {"O": 0.14, "Si": 0.0, "Hf": 0.86, "P": 0.0, "Gd": 0.0}, "threshold_shift_V": 0.4, "largest_force_left_eV_per_angstrom": 0.1, "dopants": {"Gd": {"effective_coordination_number": 5.21, "oxygen_bond_angstrom": 2.293, "share_of_its_oxygens_on_Si": 0.0, "share_of_its_oxygens_on_Hf": 0.47}, "P": {"effective_coordination_number": 3.9, "oxygen_bond_angstrom": 1.536, "share_of_its_oxygens_on_Si": 0.12, "share_of_its_oxygens_on_Hf": 0.25}}, "Si_O_Si_bridges": 47, "oxygens_on_one_Si": 2, "O_O_bonds": 0}, "structure_from_the_learned_potentials": {"cell_angstrom": [10.5, 10.5, 30.0], "elements": "O Si Si O O Si Si O O Si O O Si O O O O O Si O O O O O O O O O Si O O Si O O O Si Si O O O Si O O O Si O O Si O O Si Si Si O Si O O O O Si O O Si Si Si O Si Si O O O O O O Hf O Hf Hf O O O O Hf Hf O Hf O O O O O O Hf Hf O O Hf Hf O O Hf O O Hf Hf O O O O Hf Hf O O Hf O O Hf O O O O O Hf O O Hf O Hf O Hf O O O O Hf O O O Hf O O O O Hf O O O O O P Gd O P O O O P O O O O O O Gd Gd Gd P O", "tags": "011101000001011010001111010101010000000011110111101000111001010111011001112211222121221112221211221122122221111211211122121212111222221211221121111111111111111111111111", "positions_angstrom": [[0.079, 10.281, 7.758], [7.114, 3.14, 12.777], [7.011, 5.664, 10.967], [1.192, 3.602, 9.866], [1.404, 2.57, 7.554], [6.883, 3.314, 9.21], [5.028, 10.358, 7.122], [2.867, 2.865, 5.444], [10.083, 4.404, 7.778], [9.795, 4.608, 6.166], [2.537, 8.238, 8.526], [8.331, 2.906, 9.887], [1.362, 2.436, 5.933], [9.087, 8.905, 11.869], [2.66, 9.477, 14.371], [9.0, 10.304, 5.599], [7.964, 6.938, 10.64], [5.268, 10.115, 8.701], [1.043, 3.939, 8.354], [8.203, 4.44, 5.815], [8.71, 9.108, 9.244], [5.659, 6.299, 11.574], [4.406, 3.705, 20.894], [0.762, 8.884, 10.388], [4.459, 1.349, 6.819], [0.655, 9.962, 12.953], [0.972, 0.906, 5.542], [4.418, 8.321, 10.417], [0.024, 10.211, 6.12], [1.509, 4.702, 12.191], [4.045, 9.175, 6.589], [4.672, 2.116, 11.193], [6.815, 3.069, 7.598], [0.403, 8.743, 5.599], [2.076, 5.134, 7.959], [9.358, 0.05, 8.81], [3.682, 5.298, 8.181], [0.218, 3.483, 5.406], [10.279, 6.094, 5.716], [7.656, 1.917, 5.479], [4.292, 6.773, 10.883], [0.64, 7.31, 12.533], [7.5, 4.575, 12.081], [3.097, 2.642, 11.374], [0.621, 7.326, 6.339], [3.965, 5.636, 9.745], [8.179, 2.013, 12.26], [5.231, 9.715, 10.271], [6.705, 9.376, 10.862], [2.228, 7.192, 6.129], [0.192, 8.768, 11.941], [4.264, 2.882, 6.29], [7.805, 0.562, 6.344], [8.265, 0.832, 7.889], [9.242, 2.122, 11.028], [5.558, 2.591, 9.877], [6.767, 4.903, 9.552], [6.435, 10.212, 6.34], [4.238, 3.925, 7.547], [1.592, 6.252, 11.743], [4.31, 6.599, 7.427], [1.212, 6.422, 10.156], [3.308, 7.849, 7.138], [1.564, 3.284, 11.391], [1.137, 7.767, 9.227], [9.698, 0.813, 10.179], [7.058, 3.302, 6.027], [8.086, 8.564, 10.643], [3.115, 6.73, 11.973], [5.545, 3.432, 5.41], [0.199, 7.421, 7.924], [0.154, 2.53, 11.774], [9.628, 3.865, 20.617], [7.294, 5.378, 18.881], [4.161, 3.763, 23.068], [0.279, 3.765, 24.543], [5.836, 9.033, 20.511], [3.211, 3.693, 19.199], [5.576, 5.518, 22.586], [3.047, 5.512, 22.78], [2.721, 0.261, 24.591], [1.874, 2.115, 18.673], [6.824, 2.012, 24.169], [3.307, 7.318, 19.219], [8.298, 5.513, 22.781], [6.825, 9.011, 24.169], [4.532, 5.082, 15.179], [9.586, 9.054, 18.932], [1.891, 8.917, 18.724], [7.97, 7.261, 24.593], [5.53, 3.766, 24.541], [5.574, 2.015, 22.583], [8.37, 0.232, 19.366], [1.576, 9.01, 24.17], [6.942, 3.637, 20.604], [4.504, 5.51, 19.061], [1.575, 5.511, 24.171], [4.162, 7.263, 23.07], [9.65, 0.277, 20.935], [7.314, 3.345, 14.388], [1.575, 2.012, 24.169], [0.28, 0.265, 24.542], [10.007, 6.092, 18.616], [9.413, 3.762, 23.069], [9.412, 7.264, 23.069], [0.279, 7.267, 24.545], [0.325, 2.016, 22.585], [7.034, 1.821, 18.81], [3.395, 0.158, 17.138], [0.494, 8.933, 20.385], [5.934, 5.489, 20.506], [3.048, 9.012, 22.781], [6.954, 7.285, 20.446], [0.472, 5.59, 20.506], [7.971, 0.261, 24.592], [1.689, 3.82, 20.589], [8.196, 3.534, 18.965], [4.387, 0.296, 20.948], [2.72, 7.259, 24.593], [3.047, 2.014, 22.78], [6.974, 0.278, 20.865], [8.297, 9.013, 22.781], [8.146, 7.428, 18.729], [2.721, 3.762, 24.594], [1.578, 0.268, 20.511], [9.411, 0.263, 23.068], [4.38, 9.053, 19.165], [5.769, 1.931, 20.528], [0.914, 6.732, 16.594], [4.16, 0.263, 23.068], [5.529, 0.267, 24.542], [0.326, 5.517, 22.586], [8.298, 2.014, 22.779], [5.529, 7.266, 24.544], [3.101, 0.2, 19.158], [0.326, 9.016, 22.585], [1.847, 5.448, 18.589], [4.399, 1.921, 19.007], [6.826, 5.511, 24.17], [5.576, 9.016, 22.586], [4.488, 7.235, 20.954], [9.707, 7.227, 20.948], [7.971, 3.761, 24.593], [0.527, 2.068, 20.326], [0.162, 4.245, 17.127], [5.594, 2.672, 12.429], [9.355, 2.352, 15.482], [4.41, 2.523, 15.111], [7.234, 7.214, 17.066], [0.613, 5.621, 17.549], [0.896, 2.232, 16.118], [7.08, 1.348, 15.909], [3.791, 3.826, 15.611], [9.607, 1.902, 18.843], [7.626, 3.616, 16.856], [4.613, 0.482, 11.092], [7.883, 2.622, 15.679], [2.283, 3.845, 15.492], [1.69, 1.415, 14.146], [7.079, 9.254, 18.85], [3.788, 7.287, 17.234], [0.68, 10.246, 15.597], [4.131, 3.719, 17.206], [2.279, 8.698, 16.426], [5.116, 1.504, 16.87], [5.525, 5.934, 16.984], [1.464, 10.42, 14.244], [1.729, 7.202, 20.576]]}, "structure_after_r2SCAN": {"cell_angstrom": [10.5, 10.5, 30.0], "elements": "O Si Si O O Si Si O O Si O O Si O O O O O Si O O O O O O O O O Si O O Si O O O Si Si O O O Si O O O Si O O Si O O Si Si Si O Si O O O O Si O O Si Si Si O Si Si O O O O O O Hf O Hf Hf O O O O Hf Hf O Hf O O O O O O Hf Hf O O Hf Hf O O Hf O O Hf Hf O O O O Hf Hf O O Hf O O Hf O O O O O Hf O O Hf O Hf O Hf O O O O Hf O O O Hf O O O O Hf O O O O O P Gd O P O O O P O O O O O O Gd Gd Gd P O", "tags": "011101000001011010001111010101010000000011110111101000111001010111011001112211222121221112221211221122122221111211211122121212111222221211221121111111111111111111111111", "positions_angstrom": [[0.079, 10.281, 7.758], [7.101, 3.13, 12.694], [7.002, 5.66, 10.936], [1.172, 3.601, 9.866], [1.404, 2.57, 7.554], [6.873, 3.299, 9.2], [5.028, 10.358, 7.122], [2.867, 2.865, 5.444], [10.083, 4.404, 7.778], [9.795, 4.608, 6.166], [2.537, 8.238, 8.526], [8.331, 2.907, 9.863], [1.362, 2.436, 5.933], [9.058, 8.866, 11.84], [2.674, 9.393, 14.111], [9.0, 10.304, 5.599], [7.951, 6.924, 10.588], [5.268, 10.115, 8.701], [1.043, 3.939, 8.354], [8.203, 4.44, 5.815], [8.696, 9.111, 9.225], [5.66, 6.286, 11.576], [4.382, 3.512, 20.621], [0.731, 8.864, 10.344], [4.459, 1.349, 6.819], [0.637, 9.974, 12.813], [0.972, 0.906, 5.542], [4.412, 8.304, 10.401], [0.024, 10.211, 6.12], [1.524, 4.693, 12.185], [4.045, 9.175, 6.589], [4.65, 2.1, 11.155], [6.815, 3.069, 7.598], [0.403, 8.743, 5.599], [2.076, 5.134, 7.959], [9.358, 0.05, 8.81], [3.682, 5.298, 8.181], [0.218, 3.483, 5.406], [10.279, 6.094, 5.716], [7.656, 1.917, 5.479], [4.291, 6.764, 10.886], [0.62, 7.298, 12.515], [7.522, 4.567, 12.032], [3.082, 2.627, 11.334], [0.621, 7.326, 6.339], [3.957, 5.627, 9.75], [8.144, 1.977, 12.201], [5.215, 9.704, 10.263], [6.689, 9.357, 10.841], [2.228, 7.192, 6.129], [0.16, 8.736, 11.881], [4.264, 2.882, 6.29], [7.805, 0.562, 6.344], [8.265, 0.832, 7.889], [9.239, 2.118, 11.003], [5.552, 2.551, 9.843], [6.732, 4.886, 9.536], [6.435, 10.212, 6.34], [4.238, 3.925, 7.547], [1.596, 6.243, 11.738], [4.31, 6.599, 7.427], [1.229, 6.411, 10.151], [3.308, 7.849, 7.138], [1.555, 3.274, 11.384], [1.143, 7.747, 9.212], [9.714, 0.811, 10.171], [7.058, 3.302, 6.027], [8.062, 8.548, 10.607], [3.114, 6.733, 11.981], [5.545, 3.432, 5.41], [0.199, 7.421, 7.924], [0.129, 2.548, 11.77], [9.623, 3.684, 20.366], [7.336, 5.204, 18.682], [4.141, 3.575, 22.779], [0.259, 3.578, 24.253], [5.828, 8.849, 20.24], [3.223, 3.512, 18.929], [5.556, 5.33, 22.296], [3.027, 5.325, 22.491], [2.701, 0.074, 24.301], [1.863, 1.952, 18.397], [6.804, 1.824, 23.879], [3.307, 7.126, 18.956], [8.278, 5.325, 22.491], [6.805, 8.824, 23.879], [4.573, 4.866, 14.902], [9.587, 8.883, 18.678], [1.892, 8.716, 18.481], [7.95, 7.074, 24.303], [5.51, 3.578, 24.251], [5.554, 1.828, 22.294], [8.349, 0.046, 19.114], [1.556, 8.823, 23.88], [6.905, 3.444, 20.352], [4.508, 5.318, 18.806], [1.555, 5.324, 23.881], [4.142, 7.075, 22.78], [9.634, 0.089, 20.667], [7.312, 3.303, 14.303], [1.555, 1.824, 23.879], [0.26, 0.078, 24.252], [10.052, 5.976, 18.37], [9.392, 3.575, 22.779], [9.392, 7.077, 22.779], [0.259, 7.08, 24.255], [0.305, 1.829, 22.295], [7.021, 1.627, 18.572], [3.396, -0.048, 16.9], [0.486, 8.746, 20.109], [5.932, 5.312, 20.243], [3.028, 8.824, 22.491], [6.924, 7.111, 20.185], [0.477, 5.412, 20.24], [7.951, 0.074, 24.302], [1.68, 3.646, 20.298], [8.184, 3.345, 18.76], [4.367, 0.109, 20.672], [2.7, 7.072, 24.304], [3.027, 1.827, 22.49], [6.953, 0.09, 20.602], [8.277, 8.826, 22.491], [8.169, 7.248, 18.506], [2.701, 3.574, 24.304], [1.549, 0.094, 20.209], [9.391, 0.076, 22.778], [4.369, 8.861, 18.91], [5.747, 1.738, 20.256], [0.928, 6.569, 16.328], [4.14, 0.076, 22.778], [5.509, 0.079, 24.252], [0.306, 5.33, 22.296], [8.277, 1.826, 22.489], [5.509, 7.078, 24.254], [3.097, -0.004, 18.896], [0.306, 8.828, 22.295], [1.868, 5.275, 18.304], [4.373, 1.731, 18.749], [6.806, 5.324, 23.88], [5.556, 8.828, 22.296], [4.47, 7.041, 20.682], [9.69, 7.043, 20.669], [7.951, 3.574, 24.303], [0.523, 1.891, 20.052], [0.139, 4.114, 16.896], [5.573, 2.699, 12.368], [9.398, 2.255, 15.243], [4.377, 2.322, 14.868], [7.313, 7.03, 16.835], [0.623, 5.477, 17.293], [0.924, 2.076, 16.003], [7.166, 1.202, 15.677], [3.816, 3.643, 15.38], [9.599, 1.723, 18.598], [7.679, 3.435, 16.708], [4.599, 0.466, 11.095], [7.939, 2.495, 15.492], [2.315, 3.717, 15.341], [1.77, 1.347, 13.996], [7.081, 9.067, 18.606], [3.828, 7.102, 16.993], [0.729, 10.158, 15.408], [4.21, 3.534, 16.958], [2.31, 8.501, 16.135], [5.151, 1.29, 16.604], [5.58, 5.743, 16.709], [1.503, 10.365, 14.062], [1.718, 7.005, 20.312]]}, "run_times": ["melt and quench of 2 cells with the learned potential PET-MAD, 64 runs (168 atoms): 2,026 to 5,715 s each on 4 vCPUs (AMD EPYC, Intel Xeon).", "r²SCAN relaxation in VASP, 127 runs (168 atoms): 1,042 to 12,945 s each on 16 vCPUs (AMD EPYC, Intel Xeon).", "HSE06 single point in VASP, 4 runs (168 atoms): 2,112 to 3,821 s each on 16 vCPUs (AMD EPYC)."]}